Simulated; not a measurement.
{"formula": "C18H17FO2S", "space_group": "P-1", "property": "electric field gradients and quadrupole couplings", "method": {"name": "r²SCAN+rVV10", "program": "dft", "known_error": "In our tests on 74 crystals, 83 quadrupole couplings of various elements lay typically 10% from the measured ones, and within 25% four times in five, though small ones can be far off."}, "notes": ["The gradients are for atoms at rest. Vzz is the tensor's principal value of largest size. A coupling is the size of eQVzz/h, for the isotope's tabulated quadrupole moment Q (Stone, IAEA, INDC(NDS)-0833, 2021). A site's number counts its element's sites in the structure's order.", "Our tests had no ²H. Where water or a CH₃, NH₃ or NH₄ group turns, a measured coupling is an average, and can be far smaller.", "The remaining notes are on the crystal's structure and ground state.", "In a crystal of molecules, the gap in r²SCAN+rVV10 was typically 35 to 45% narrower than by G₀W₀ in our tests."], "caution": "Some of these results are doubtful; see the notes after them.", "values": {"sites": {"C1": {"Vzz_1e21_V_per_m2": -2.27, "asymmetry": 0.61}, "C2": {"Vzz_1e21_V_per_m2": 2.18, "asymmetry": 0.27}, "C3": {"Vzz_1e21_V_per_m2": 2.46, "asymmetry": 0.17}, "C4": {"Vzz_1e21_V_per_m2": -4.39, "asymmetry": 0.81}, "C5": {"Vzz_1e21_V_per_m2": 0.86, "asymmetry": 0.95}, "C6": {"Vzz_1e21_V_per_m2": 0.68, "asymmetry": 0.62}, "C7": {"Vzz_1e21_V_per_m2": 1.15, "asymmetry": 0.63}, "C8": {"Vzz_1e21_V_per_m2": 2.37, "asymmetry": 0.26}, "C9": {"Vzz_1e21_V_per_m2": 1.11, "asymmetry": 0.4}, "C10": {"Vzz_1e21_V_per_m2": 2.14, "asymmetry": 0.3}, "C11": {"Vzz_1e21_V_per_m2": -1.59, "asymmetry": 0.79}, "C12": {"Vzz_1e21_V_per_m2": -3.54, "asymmetry": 0.36}, "C13": {"Vzz_1e21_V_per_m2": 2.67, "asymmetry": 0.22}, "C14": {"Vzz_1e21_V_per_m2": 3.15, "asymmetry": 0.03}, "C15": {"Vzz_1e21_V_per_m2": -3.65, "asymmetry": 0.81}, "C16": {"Vzz_1e21_V_per_m2": 0.71, "asymmetry": 0.85}, "C17": {"Vzz_1e21_V_per_m2": 1.92, "asymmetry": 0.24}, "C18": {"Vzz_1e21_V_per_m2": 2.54, "asymmetry": 0.2}, "H1": {"Vzz_1e21_V_per_m2": 2.9, "asymmetry": 0.06, "isotope": "2H", "quadrupole_coupling_size_MHz": 0.2, "highest_NQR_line_MHz": 0.153}, "H2": {"Vzz_1e21_V_per_m2": 2.89, "asymmetry": 0.07, "isotope": "2H", "quadrupole_coupling_size_MHz": 0.2, "highest_NQR_line_MHz": 0.153}, "H3": {"Vzz_1e21_V_per_m2": 2.8, "asymmetry": 0.02, "isotope": "2H", "quadrupole_coupling_size_MHz": 0.194, "highest_NQR_line_MHz": 0.146}, "H4": {"Vzz_1e21_V_per_m2": 2.72, "asymmetry": 0.03, "isotope": "2H", "quadrupole_coupling_size_MHz": 0.188, "highest_NQR_line_MHz": 0.142}, "H5": {"Vzz_1e21_V_per_m2": 2.78, "asymmetry": 0.03, "isotope": "2H", "quadrupole_coupling_size_MHz": 0.192, "highest_NQR_line_MHz": 0.145}, "H6": {"Vzz_1e21_V_per_m2": 2.78, "asymmetry": 0.03, "isotope": "2H", "quadrupole_coupling_size_MHz": 0.192, "highest_NQR_line_MHz": 0.146}, "H7": {"Vzz_1e21_V_per_m2": 2.84, "asymmetry": 0.04, "isotope": "2H", "quadrupole_coupling_size_MHz": 0.196, "highest_NQR_line_MHz": 0.149}, "H8": {"Vzz_1e21_V_per_m2": 2.71, "asymmetry": 0.04, "isotope": "2H", "quadrupole_coupling_size_MHz": 0.187, "highest_NQR_line_MHz": 0.142}, "H9": {"Vzz_1e21_V_per_m2": 2.83, "asymmetry": 0.03, "isotope": "2H", "quadrupole_coupling_size_MHz": 0.195, "highest_NQR_line_MHz": 0.148}, "H10": {"Vzz_1e21_V_per_m2": 2.76, "asymmetry": 0.08, "isotope": "2H", "quadrupole_coupling_size_MHz": 0.191, "highest_NQR_line_MHz": 0.146}, "H11": {"Vzz_1e21_V_per_m2": 2.8, "asymmetry": 0.03, "isotope": "2H", "quadrupole_coupling_size_MHz": 0.193, "highest_NQR_line_MHz": 0.146}, "H12": {"Vzz_1e21_V_per_m2": 2.8, "asymmetry": 0.03, "isotope": "2H", "quadrupole_coupling_size_MHz": 0.193, "highest_NQR_line_MHz": 0.146}, "H13": {"Vzz_1e21_V_per_m2": 2.78, "asymmetry": 0.04, "isotope": "2H", "quadrupole_coupling_size_MHz": 0.192, "highest_NQR_line_MHz": 0.146}, "H14": {"Vzz_1e21_V_per_m2": 2.71, "asymmetry": 0.03, "isotope": "2H", "quadrupole_coupling_size_MHz": 0.187, "highest_NQR_line_MHz": 0.142}, "H15": {"Vzz_1e21_V_per_m2": 2.89, "asymmetry": 0.04, "isotope": "2H", "quadrupole_coupling_size_MHz": 0.2, "highest_NQR_line_MHz": 0.152}, "H16": {"Vzz_1e21_V_per_m2": 2.73, "asymmetry": 0.03, "isotope": "2H", "quadrupole_coupling_size_MHz": 0.188, "highest_NQR_line_MHz": 0.143}, "H17": {"Vzz_1e21_V_per_m2": 2.89, "asymmetry": 0.05, "isotope": "2H", "quadrupole_coupling_size_MHz": 0.2, "highest_NQR_line_MHz": 0.152}, "O1": {"Vzz_1e21_V_per_m2": 13.9, "asymmetry": 0.32, "Vzz_axis": "at 35° to its shortest bond (to C)", "isotope": "17O", "quadrupole_coupling_size_MHz": 8.62, "highest_NQR_line_MHz": 2.54}, "O2": {"Vzz_1e21_V_per_m2": 16.3, "asymmetry": 0.3, "Vzz_axis": "towards a neighbouring S", "isotope": "17O", "quadrupole_coupling_size_MHz": 10.1, "highest_NQR_line_MHz": 2.97}, "S": {"Vzz_1e21_V_per_m2": -19.5, "asymmetry": 0.14, "isotope": "33S", "quadrupole_coupling_size_MHz": 32.8, "highest_NQR_line_MHz": 16.4}, "F": {"Vzz_1e21_V_per_m2": 27.3, "asymmetry": 0.18}}}, "structure": {"cell": {"a": 8.114, "b": 9.013, "c": 10.839, "alpha": 93.39, "beta": 106.18, "gamma": 104.96}, "sites": [["C", "2i", 0.0221, 0.1149, 0.1445], ["C", "2i", 0.0029, 0.9997, 0.7771], ["C", "2i", 0.1165, 0.8269, 0.9194], ["C", "2i", 0.1712, 0.0518, 0.7623], ["C", "2i", 0.2645, 0.3104, 0.4435], ["C", "2i", 0.2444, 0.581, 0.6003], ["C", "2i", 0.2747, 0.3783, 0.1537], ["C", "2i", 0.2696, 0.4617, 0.3919], ["C", "2i", 0.2753, 0.4348, 0.9196], ["C", "2i", 0.2669, 0.5924, 0.4678], ["C", "2i", 0.2811, 0.4786, 0.2663], ["C", "2i", 0.2879, 0.4684, 0.0575], ["C", "2i", 0.2873, 0.7386, 0.4232], ["C", "2i", 0.2835, 0.8831, 0.9022], ["C", "2i", 0.3002, 0.6247, 0.226], ["C", "2i", 0.2899, 0.877, 0.5084], ["C", "2i", 0.3073, 0.7564, 0.3009], ["C", "2i", 0.3129, 0.9972, 0.8234], ["H", "2i", 0.1053, 0.9556, 0.2726], ["H", "2i", 0.0942, 0.7379, 0.9807], ["H", "2i", 0.1301, 0.2486, 0.4452], ["H", "2i", 0.1387, 0.4189, 0.8564], ["H", "2i", 0.1591, 0.8647, 0.5232], ["H", "2i", 0.1366, 0.6284, 0.6102], ["H", "2i", 0.2122, 0.4619, 0.6205], ["H", "2i", 0.3075, 0.2348, 0.3848], ["H", "2i", 0.3121, 0.3295, 0.9019], ["H", "2i", 0.3261, 0.868, 0.2661], ["H", "2i", 0.3251, 0.9833, 0.4665], ["H", "2i", 0.3536, 0.3286, 0.5426], ["H", "2i", 0.363, 0.5312, 0.8912], ["H", "2i", 0.366, 0.6492, 0.676], ["H", "2i", 0.3925, 0.8378, 0.9501], ["H", "2i", 0.3864, 0.8904, 0.6044], ["H", "2i", 0.442, 0.0398, 0.8082], ["O", "2i", 0.3067, 0.6186, 0.1001], ["O", "2i", 0.3623, 0.1176, 0.2153], ["S", "2i", 0.2357, 0.1775, 0.1161], ["F", "2i", 0.1974, 0.1609, 0.6841]], "relaxed_in": "r²SCAN+rVV10", "starting_structure": "a measured one from the Crystallography Open Database"}, "ground_state": {"method": "r²SCAN+rVV10", "program": "dft", "energy_above_hull_meV_per_atom": 199, "magnetic_order": "none"}, "notes_on_the_results": {"notes": ["By Löwdin's projections, O1's p orbital along the axis of Vzz holds 1.28 electrons, and the two across it 1.68 each on average; O2's p orbital along the axis of Vzz holds 1.37 electrons, and the two across it 1.80 each on average. These counts move charge from anions to cations, so they compare only between sites with like neighbours, and to about 0.03 electron. In our tests such counts followed large changes of a gradient, but not always those of about 10%.", "Where the asymmetry is near 1, Vzz's sign and axis say little.", "The remaining notes are on the crystal's structure and ground state.", "Its volume ends 6% smaller than in the measured structure from which it began. The calculation leaves out thermal and zero-point expansion."]}, "run_times": {"this_property": ["r²SCAN+rVV10 single point with electric field gradients (78 atoms, 60 k-points): 48 s on 16 vCPUs (Intel Xeon).", "r²SCAN+rVV10 single point (78 atoms, 60 k-points): 87 s on 16 vCPUs (Intel Xeon).", "Together these used 36 vCPU-minutes."]}}